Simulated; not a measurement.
{"material": "amorphous Sn₀.₆Si₀.₄O₂ on GaN", "family": "amorphous insulators on GaN and silicon carbide", "design": {"channel": "GaN", "host": "Sn", "guest": "Si", "share": 0.4, "nitrogen": 0}, "what": "one periodic stack of amorphous Sn₀.₆Si₀.₄O₂ and GaN(0001), with two interfaces", "formula": "Ga120Sn24H18N120O89Si16", "method": "Quenched from the melt with the learned potential PET-MAD, and partly relaxed in r²SCAN with the channel's inner planes held. The barriers use this stack's line-up, HSE06 edges for the channel, and dielectric-dependent PBE0 edges for the vibrating glass. The channel is two mirrored halves, whose backs are capped with hydrogen and face each other across a gap.", "check_against_measurements": {"summary": "Barriers for holes were compared with 18 photoemission values from three groups, mostly of simple oxides on GaN. A change of insulator within one group's values was 0.63 eV off, against 1.03 eV for predicting no change, but among the metal oxides alone it was hardly better than predicting no change. Barriers for electrons failed the same check (1.6 eV off, no better than no change), and oxynitrides, the interface's own dipole and the other properties are unchecked.", "properties": {"barrier for holes": {"bar": "missed, with an error in a change of 0.63 eV, where 0.5 was allowed and predicting no change gives 1.03", "least_change_taken_as_resolved": "0.65 eV"}}, "failed": {"barrier for electrons": "an error in a change of 1.63 eV, against a bar of 0.50 and 1.60 for predicting no change"}}, "known_limit": "Against 12 measured cases on GaN and SiC, ten of this method's conduction edges were within about 0.8 eV, as often high as low. MgO's was about 3 eV too low, and that of an oxide of Al and Ti 1.5 eV too high. So a change in the barrier for electrons between insulators was no better than predicting none.", "caveats": ["By our own rule, a cell is partly crystallised if its cations' strongest Bragg peak is over half a perfect crystal's. Glassy ones have 0.15 to 0.4 of it, and some lie between.", "The hybrid's gaps of these glasses can miss those of real films by about 2 eV either way. Silica's is 9.9 eV against a measured 8.9 (Afanas'ev and Stesmans, 2000), and MgO's barriers on GaN are 2.3 eV for holes and 0.1 for electrons, against a measured 1.2 and 2.8 (Supardan and colleagues, 2019)."], "quench_ps": 13.8, "partly_crystallised": false, "strongest_bragg_peak_of_the_cations": 0.293, "barriers_ev": {"electrons": 0.042, "holes": 1.589}, "r2scan_gap_at_one_k_point_ev": 1.116, "largest_force_left_ev_angstrom": 0.074, "structure_from_learned_potential": {"lattice_angstrom": [[9.567, 5.524, 0.0], [-9.567, 5.524, 0.0], [0.0, 0.0, 48.79]], "sites_fractional": [["Ga", 0.9959, 0.4994, 0.5771], ["Ga", 0.1693, 0.8369, 0.5773], ["Ga", 0.9937, 0.999, 0.5788], ["Ga", 0.167, 0.3345, 0.5743], ["Ga", 0.3321, 0.6696, 0.5753], ["Ga", 0.3344, 0.1691, 0.5783], ["Ga", 0.4997, 0.5013, 0.5748], ["Ga", 0.6658, 0.8316, 0.5729], ["Ga", 0.5041, 0.9985, 0.5727], ["Ga", 0.666, 0.3292, 0.5754], ["Ga", 0.8287, 0.6607, 0.5746], ["Ga", 0.8374, 0.1687, 0.5739], ["N", 0.1628, 0.6667, 0.563], ["N", 0.3365, 0.0041, 0.5626], ["N", 0.1635, 0.1633, 0.5636], ["N", 0.3344, 0.5026, 0.5619], ["N", 0.4984, 0.8296, 0.5603], ["N", 0.5007, 0.3345, 0.5628], ["N", 0.6659, 0.6632, 0.5603], ["N", 0.8335, 0.0006, 0.5615], ["N", 0.669, 0.166, 0.561], ["N", 0.8315, 0.497, 0.5619], ["N", 0.9982, 0.8331, 0.5645], ["N", 0.0013, 0.3372, 0.5615], ["Ga", 0.1656, 0.6665, 0.5228], ["Ga", 0.3333, 0.0011, 0.5226], ["Ga", 0.1661, 0.1655, 0.5231], ["Ga", 0.3338, 0.5007, 0.522], ["Ga", 0.4996, 0.8323, 0.5212], ["Ga", 0.4999, 0.3332, 0.5226], ["Ga", 0.6664, 0.6655, 0.5213], ["Ga", 0.8343, 0.0004, 0.522], ["Ga", 0.6673, 0.1669, 0.5215], ["Ga", 0.8334, 0.4994, 0.5222], ["Ga", 1.0, 0.8339, 0.5233], ["Ga", 0.0003, 0.3345, 0.522], ["N", 0.0, 0.5, 0.5087], ["N", 0.1667, 0.8333, 0.5087], ["N", 0.0, 0.0, 0.5087], ["N", 0.1667, 0.3333, 0.5087], ["N", 0.3333, 0.6667, 0.5087], ["N", 0.3333, 0.1667, 0.5087], ["N", 0.5, 0.5, 0.5087], ["N", 0.6667, 0.8333, 0.5087], ["N", 0.5, 0.0, 0.5087], ["N", 0.6667, 0.3333, 0.5087], ["N", 0.8333, 0.6667, 0.5087], ["N", 0.8333, 0.1667, 0.5087], ["Ga", 0.0, 0.5, 0.4686], ["Ga", 0.1667, 0.8333, 0.4686], ["Ga", 0.0, 0.0, 0.4686], ["Ga", 0.1667, 0.3333, 0.4686], ["Ga", 0.3333, 0.6667, 0.4686], ["Ga", 0.3333, 0.1667, 0.4686], ["Ga", 0.5, 0.5, 0.4686], ["Ga", 0.6667, 0.8333, 0.4686], ["Ga", 0.5, 0.0, 0.4686], ["Ga", 0.6667, 0.3333, 0.4686], ["Ga", 0.8333, 0.6667, 0.4686], ["Ga", 0.8333, 0.1667, 0.4686], ["N", 0.1667, 0.6667, 0.4555], ["N", 0.3333, 1.0, 0.4555], ["N", 0.1667, 0.1667, 0.4555], ["N", 0.3333, 0.5, 0.4555], ["N", 0.5, 0.8333, 0.4555], ["N", 0.5, 0.3333, 0.4555], ["N", 0.6667, 0.6667, 0.4555], ["N", 0.8333, 1.0, 0.4555], ["N", 0.6667, 0.1667, 0.4555], ["N", 0.8333, 0.5, 0.4555], ["N", 0.0, 0.8333, 0.4555], ["N", 1.0, 0.3333, 0.4555], ["Ga", 0.1667, 0.6667, 0.4154], ["Ga", 0.3333, 1.0, 0.4154], ["Ga", 0.1667, 0.1667, 0.4154], ["Ga", 0.3333, 0.5, 0.4154], ["Ga", 0.5, 0.8333, 0.4154], ["Ga", 0.5, 0.3333, 0.4154], ["Ga", 0.6667, 0.6667, 0.4154], ["Ga", 0.8333, 1.0, 0.4154], ["Ga", 0.6667, 0.1667, 0.4154], ["Ga", 0.8333, 0.5, 0.4154], ["Ga", 0.0, 0.8333, 0.4154], ["Ga", 1.0, 0.3333, 0.4154], ["N", 0.0, 0.5, 0.4023], ["N", 0.1667, 0.8333, 0.4023], ["N", 0.0, 0.0, 0.4023], ["N", 0.1667, 0.3333, 0.4023], ["N", 0.3333, 0.6667, 0.4023], ["N", 0.3333, 0.1667, 0.4023], ["N", 0.5, 0.5, 0.4023], ["N", 0.6667, 0.8333, 0.4023], ["N", 0.5, 0.0, 0.4023], ["N", 0.6667, 0.3333, 0.4023], ["N", 0.8333, 0.6667, 0.4023], ["N", 0.8333, 0.1667, 0.4023], ["Ga", 0.0, 0.5, 0.3621], ["Ga", 0.1667, 0.8333, 0.3621], ["Ga", 0.0, 0.0, 0.3621], ["Ga", 0.1667, 0.3333, 0.3621], ["Ga", 0.3333, 0.6667, 0.3621], ["Ga", 0.3333, 0.1667, 0.3621], ["Ga", 0.5, 0.5, 0.3621], ["Ga", 0.6667, 0.8333, 0.3621], ["Ga", 0.5, 0.0, 0.3621], ["Ga", 0.6667, 0.3333, 0.3621], ["Ga", 0.8333, 0.6667, 0.3621], ["Ga", 0.8333, 0.1667, 0.3621], ["N", 0.1667, 0.6667, 0.349], ["N", 0.3333, 1.0, 0.349], ["N", 0.1667, 0.1667, 0.349], ["N", 0.3333, 0.5, 0.349], ["N", 0.5, 0.8333, 0.349], ["N", 0.5, 0.3333, 0.349], ["N", 0.6667, 0.6667, 0.349], ["N", 0.8333, 1.0, 0.349], ["N", 0.6667, 0.1667, 0.349], ["N", 0.8333, 0.5, 0.349], ["N", 0.0, 0.8333, 0.349], ["N", 1.0, 0.3333, 0.349], ["H", 0.3333, 1.0, 0.3281], ["H", 0.1667, 0.1667, 0.3281], ["H", 0.3333, 0.5, 0.3281], ["H", 0.5, 0.8333, 0.3281], ["H", 0.6667, 0.6667, 0.3281], ["H", 0.6667, 0.1667, 0.3281], ["H", 0.8333, 0.5, 0.3281], ["H", 0.0, 0.8333, 0.3281], ["H", 1.0, 0.3333, 0.3281], ["Ga", 0.0039, 0.5042, 0.999], ["Ga", 0.166, 0.8345, 0.0006], ["Ga", 0.0011, 0.997, 0.9999], ["Ga", 0.168, 0.3397, 0.001], ["Ga", 0.345, 0.6714, 0.0005], ["Ga", 0.3346, 0.1738, 0.9986], ["Ga", 0.4999, 0.5023, 0.0035], ["Ga", 0.6516, 0.8233, 0.9983], ["Ga", 0.4964, 0.0079, 0.0002], ["Ga", 0.6682, 0.339, 0.0027], ["Ga", 0.8363, 0.6687, 0.0006], ["Ga", 0.8251, 0.1668, 0.9966], ["N", 0.1742, 0.668, 0.0127], ["N", 0.332, 0.0061, 0.0126], ["N", 0.1656, 0.1698, 0.0121], ["N", 0.3344, 0.5034, 0.015], ["N", 0.5018, 0.8461, 0.0137], ["N", 0.499, 0.3356, 0.0152], ["N", 0.6677, 0.6708, 0.0135], ["N", 0.8264, 0.9971, 0.0093], ["N", 0.6649, 0.1681, 0.013], ["N", 0.8381, 0.5036, 0.0136], ["N", 0.0017, 0.8322, 0.015], ["N", 0.9932, 0.3296, 0.0116], ["Ga", 0.1677, 0.6666, 0.0527], ["Ga", 0.3331, 0.0011, 0.0529], ["Ga", 0.1671, 0.167, 0.0525], ["Ga", 0.3332, 0.5004, 0.0542], ["Ga", 0.5005, 0.8351, 0.0535], ["Ga", 0.4993, 0.3328, 0.054], ["Ga", 0.6677, 0.668, 0.0534], ["Ga", 0.8323, 0.9998, 0.0516], ["Ga", 0.6668, 0.1664, 0.0531], ["Ga", 0.8348, 0.5012, 0.0532], ["Ga", 0.0004, 0.833, 0.0538], ["Ga", 0.9982, 0.3325, 0.0523], ["N", 0.0, 0.5, 0.0663], ["N", 0.1667, 0.8333, 0.0663], ["N", 0.0, 0.0, 0.0663], ["N", 0.1667, 0.3333, 0.0663], ["N", 0.3333, 0.6667, 0.0663], ["N", 0.3333, 0.1667, 0.0663], ["N", 0.5, 0.5, 0.0663], ["N", 0.6667, 0.8333, 0.0663], ["N", 0.5, 0.0, 0.0663], ["N", 0.6667, 0.3333, 0.0663], ["N", 0.8333, 0.6667, 0.0663], ["N", 0.8333, 0.1667, 0.0663], ["Ga", 0.0, 0.5, 0.1065], ["Ga", 0.1667, 0.8333, 0.1065], ["Ga", 0.0, 0.0, 0.1065], ["Ga", 0.1667, 0.3333, 0.1065], ["Ga", 0.3333, 0.6667, 0.1065], ["Ga", 0.3333, 0.1667, 0.1065], ["Ga", 0.5, 0.5, 0.1065], ["Ga", 0.6667, 0.8333, 0.1065], ["Ga", 0.5, 0.0, 0.1065], ["Ga", 0.6667, 0.3333, 0.1065], ["Ga", 0.8333, 0.6667, 0.1065], ["Ga", 0.8333, 0.1667, 0.1065], ["N", 0.1667, 0.6667, 0.1196], ["N", 0.3333, 1.0, 0.1196], ["N", 0.1667, 0.1667, 0.1196], ["N", 0.3333, 0.5, 0.1196], ["N", 0.5, 0.8333, 0.1196], ["N", 0.5, 0.3333, 0.1196], ["N", 0.6667, 0.6667, 0.1196], ["N", 0.8333, 1.0, 0.1196], ["N", 0.6667, 0.1667, 0.1196], ["N", 0.8333, 0.5, 0.1196], ["N", 0.0, 0.8333, 0.1196], ["N", 1.0, 0.3333, 0.1196], ["Ga", 0.1667, 0.6667, 0.1597], ["Ga", 0.3333, 1.0, 0.1597], ["Ga", 0.1667, 0.1667, 0.1597], ["Ga", 0.3333, 0.5, 0.1597], ["Ga", 0.5, 0.8333, 0.1597], ["Ga", 0.5, 0.3333, 0.1597], ["Ga", 0.6667, 0.6667, 0.1597], ["Ga", 0.8333, 1.0, 0.1597], ["Ga", 0.6667, 0.1667, 0.1597], ["Ga", 0.8333, 0.5, 0.1597], ["Ga", 0.0, 0.8333, 0.1597], ["Ga", 1.0, 0.3333, 0.1597], ["N", 0.0, 0.5, 0.1728], ["N", 0.1667, 0.8333, 0.1728], ["N", 0.0, 0.0, 0.1728], ["N", 0.1667, 0.3333, 0.1728], ["N", 0.3333, 0.6667, 0.1728], ["N", 0.3333, 0.1667, 0.1728], ["N", 0.5, 0.5, 0.1728], ["N", 0.6667, 0.8333, 0.1728], ["N", 0.5, 0.0, 0.1728], ["N", 0.6667, 0.3333, 0.1728], ["N", 0.8333, 0.6667, 0.1728], ["N", 0.8333, 0.1667, 0.1728], ["Ga", 0.0, 0.5, 0.2129], ["Ga", 0.1667, 0.8333, 0.2129], ["Ga", 0.0, 0.0, 0.2129], ["Ga", 0.1667, 0.3333, 0.2129], ["Ga", 0.3333, 0.6667, 0.2129], ["Ga", 0.3333, 0.1667, 0.2129], ["Ga", 0.5, 0.5, 0.2129], ["Ga", 0.6667, 0.8333, 0.2129], ["Ga", 0.5, 0.0, 0.2129], ["Ga", 0.6667, 0.3333, 0.2129], ["Ga", 0.8333, 0.6667, 0.2129], ["Ga", 0.8333, 0.1667, 0.2129], ["N", 0.1667, 0.6667, 0.226], ["N", 0.3333, 1.0, 0.226], ["N", 0.1667, 0.1667, 0.226], ["N", 0.3333, 0.5, 0.226], ["N", 0.5, 0.8333, 0.226], ["N", 0.5, 0.3333, 0.226], ["N", 0.6667, 0.6667, 0.226], ["N", 0.8333, 1.0, 0.226], ["N", 0.6667, 0.1667, 0.226], ["N", 0.8333, 0.5, 0.226], ["N", 0.0, 0.8333, 0.226], ["N", 1.0, 0.3333, 0.226], ["H", 0.3333, 1.0, 0.247], ["H", 0.1667, 0.1667, 0.247], ["H", 0.3333, 0.5, 0.247], ["H", 0.5, 0.8333, 0.247], ["H", 0.6667, 0.6667, 0.247], ["H", 0.6667, 0.1667, 0.247], ["H", 0.8333, 0.5, 0.247], ["H", 0.0, 0.8333, 0.247], ["H", 1.0, 0.3333, 0.247], ["O", 0.6084, 0.6417, 0.7018], ["O", 0.2203, 0.4582, 0.7566], ["O", 0.6074, 0.3874, 0.6607], ["O", 0.7815, 0.8659, 0.943], ["Si", 0.6342, 0.1187, 0.9379], ["O", 0.3308, 0.6215, 0.7078], ["O", 0.8981, 0.4877, 0.8291], ["O", 0.9318, 0.9483, 0.6716], ["O", 0.6884, 0.808, 0.6086], ["O", 0.4562, 0.579, 0.898], ["O", 0.7682, 0.1556, 0.9586], ["Sn", 0.1068, 0.1237, 0.6904], ["Sn", 0.4769, 0.886, 0.7627], ["O", 0.4782, 0.7105, 0.97], ["Sn", 0.855, 0.5562, 0.7612], ["O", 0.0938, 0.0139, 0.7282], ["Si", 0.5194, 0.3524, 0.9537], ["Sn", 0.1599, 0.8787, 0.736], ["O", 0.8192, 0.2969, 0.6562], ["Si", 0.6136, 0.3458, 0.8984], ["O", 0.7192, 0.6118, 0.7703], ["Si", 0.6687, 0.6712, 0.6235], ["O", 0.0274, 0.7792, 0.7692], ["O", 0.1567, 0.2693, 0.8822], ["Si", 0.9088, 0.8293, 0.948], ["O", 0.7145, 0.7036, 0.6545], ["O", 0.9595, 0.146, 0.7124], ["O", 0.3603, 0.3901, 0.6613], ["O", 0.0341, 0.623, 0.9132], ["O", 0.9201, 0.5822, 0.6693], ["O", 0.3174, 0.8057, 0.6712], ["O", 0.7002, 0.0066, 0.7595], ["O", 0.3394, 0.2118, 0.614], ["O", 0.442, 0.4661, 0.7951], ["O", 0.0264, 0.9592, 0.9653], ["O", 0.0138, 0.5167, 0.9623], ["O", 0.5064, 0.5431, 0.6138], ["Sn", 0.4182, 0.5725, 0.9383], ["Sn", 0.9068, 0.0238, 0.7472], ["O", 0.6319, 0.226, 0.9157], ["O", 0.4664, 0.276, 0.8813], ["Sn", 0.0656, 0.354, 0.7275], ["O", 0.9493, 0.2262, 0.7598], ["O", 0.9878, 0.4446, 0.7065], ["Si", 0.4938, 0.4101, 0.8205], ["O", 0.7051, 0.3333, 0.7692], ["O", 0.7468, 0.4568, 0.8818], ["O", 0.8302, 0.5495, 0.7215], ["Sn", 0.8216, 0.5897, 0.8484], ["Sn", 0.833, 0.0415, 0.9238], ["O", 0.3354, 0.6889, 0.6133], ["O", 0.2949, 0.3603, 0.9255], ["O", 0.567, 0.4146, 0.9233], ["O", 0.9969, 0.5025, 0.7671], ["O", 0.2016, 0.4083, 0.9656], ["Sn", 0.3281, 0.5234, 0.6352], ["Sn", 0.1725, 0.1574, 0.8182], ["Si", 0.4099, 0.7482, 0.6856], ["Si", 0.1386, 0.3224, 0.9364], ["Si", 0.5364, 0.2309, 0.78], ["Sn", 0.7875, 0.4599, 0.6406], ["O", 0.9609, 0.4848, 0.6149], ["O", 0.0164, 0.1672, 0.9412], ["O", 0.416, 0.2204, 0.7607], ["Si", 0.9848, 0.8515, 0.7962], ["O", 0.1655, 0.4884, 0.6586], ["O", 0.3733, 0.2131, 0.9619], ["O", 0.9703, 0.8242, 0.9183], ["Si", 0.9579, 0.5744, 0.7008], ["O", 0.1705, 0.3782, 0.6107], ["O", 0.6156, 0.5222, 0.8399], ["O", 0.8552, 0.1805, 0.6119], ["O", 0.9848, 0.7355, 0.8696], ["Si", 0.007, 0.2055, 0.867], ["Sn", 0.007, 0.3504, 0.6371], ["Sn", 0.6319, 0.6721, 0.7425], ["O", 0.3551, 0.9286, 0.7393], ["O", 0.6454, 0.3342, 0.966], ["Sn", 0.3609, 0.3766, 0.884], ["O", 0.014, 0.131, 0.8389], ["Sn", 0.3535, 0.873, 0.6334], ["O", 0.4815, 0.0791, 0.6504], ["O", 0.2234, 0.8786, 0.902], ["O", 0.5342, 0.9732, 0.6095], ["O", 0.6672, 0.2971, 0.6125], ["Sn", 0.7148, 0.8339, 0.6828], ["O", 0.1309, 0.9651, 0.8116], ["O", 0.4851, 0.0203, 0.9567], ["O", 0.769, 0.6068, 0.6119], ["O", 0.6357, 0.9975, 0.9194], ["O", 0.4714, 0.467, 0.7346], ["O", 0.5063, 0.7246, 0.7604], ["O", 0.8878, 0.0858, 0.886], ["O", 0.092, 0.7209, 0.7114], ["Sn", 0.4042, 0.4928, 0.6967], ["O", 0.5066, 0.4881, 0.9655], ["Sn", 0.3369, 0.3532, 0.7625], ["O", 0.527, 0.2884, 0.8102], ["Si", 0.9157, 0.0313, 0.6436], ["O", 0.8373, 0.6822, 0.9638], ["O", 0.3141, 0.7671, 0.7886], ["Sn", 0.1841, 0.5701, 0.7841], ["O", 0.1981, 0.8663, 0.6139], ["O", 0.458, 0.6715, 0.6621], ["O", 0.79, 0.8534, 0.7248], ["O", 0.8405, 0.2367, 0.8144], ["O", 0.1686, 0.209, 0.7806], ["Si", 0.9545, 0.3796, 0.8298], ["Sn", 0.6749, 0.1298, 0.6346], ["O", 0.2676, 0.1133, 0.677], ["Sn", 0.7709, 0.1915, 0.7776], ["O", 0.2722, 0.6642, 0.9353], ["Si", 0.0928, 0.553, 0.9338], ["O", 0.7531, 0.9963, 0.6515], ["O", 0.5458, 0.0865, 0.7835], ["O", 0.179, 0.8247, 0.964], ["O", 0.0845, 0.4152, 0.9201], ["O", 0.1137, 0.4531, 0.8169], ["O", 0.9697, 0.3274, 0.8603], ["O", 0.5625, 0.8709, 0.6968], ["O", 0.2205, 0.3186, 0.7124], ["O", 0.0296, 0.1897, 0.6551], ["Si", 0.0502, 0.7646, 0.8996], ["O", 0.342, 0.32, 0.839], ["Sn", 0.4199, 0.2341, 0.6505], ["Sn", 0.313, 0.8688, 0.9359], ["O", 0.9687, 0.996, 0.616], ["O", 0.8857, 0.7261, 0.8162], ["O", 0.9141, 0.9367, 0.7823]]}, "structure_after_r2scan": {"lattice_angstrom": [[9.567, 5.524, 0.0], [-9.567, 5.524, 0.0], [0.0, 0.0, 48.79]], "sites_fractional": [["Ga", 0.9972, 0.4992, 0.5768], ["Ga", 0.1704, 0.8367, 0.5769], ["Ga", 0.9948, 0.9987, 0.5785], ["Ga", 0.1679, 0.3343, 0.5741], ["Ga", 0.333, 0.6692, 0.575], ["Ga", 0.3354, 0.169, 0.5781], ["Ga", 0.5009, 0.5011, 0.5744], ["Ga", 0.667, 0.8314, 0.5729], ["Ga", 0.5053, 0.9985, 0.5724], ["Ga", 0.6669, 0.3286, 0.5752], ["Ga", 0.8299, 0.6602, 0.5743], ["Ga", 0.8383, 0.1682, 0.5738], ["N", 0.1639, 0.6664, 0.5629], ["N", 0.3379, 0.0042, 0.5626], ["N", 0.1648, 0.1634, 0.5636], ["N", 0.3356, 0.5025, 0.5619], ["N", 0.4996, 0.8294, 0.5604], ["N", 0.5018, 0.3344, 0.5628], ["N", 0.6671, 0.663, 0.5603], ["N", 0.8345, 0.0002, 0.5616], ["N", 0.6704, 0.1659, 0.561], ["N", 0.8326, 0.4965, 0.5619], ["N", 0.999, 0.8327, 0.5644], ["N", 0.0022, 0.3369, 0.5616], ["Ga", 0.1657, 0.6665, 0.5226], ["Ga", 0.3336, 0.0012, 0.5225], ["Ga", 0.1662, 0.1654, 0.523], ["Ga", 0.334, 0.5008, 0.5219], ["Ga", 0.4998, 0.8323, 0.5211], ["Ga", 0.5, 0.3332, 0.5225], ["Ga", 0.6666, 0.6657, 0.5212], ["Ga", 0.8344, 0.0004, 0.5219], ["Ga", 0.6675, 0.1669, 0.5214], ["Ga", 0.8335, 0.4994, 0.5221], ["Ga", 0.0001, 0.8339, 0.5231], ["Ga", 0.0004, 0.3345, 0.5219], ["N", 0.0, 0.5, 0.5087], ["N", 0.1667, 0.8333, 0.5087], ["N", 0.0, 0.0, 0.5087], ["N", 0.1667, 0.3333, 0.5087], ["N", 0.3333, 0.6667, 0.5087], ["N", 0.3333, 0.1667, 0.5087], ["N", 0.5, 0.5, 0.5087], ["N", 0.6667, 0.8333, 0.5087], ["N", 0.5, 0.0, 0.5087], ["N", 0.6667, 0.3333, 0.5087], ["N", 0.8333, 0.6667, 0.5087], ["N", 0.8333, 0.1667, 0.5087], ["Ga", 0.0, 0.5, 0.4686], ["Ga", 0.1667, 0.8333, 0.4686], ["Ga", 0.0, 0.0, 0.4686], ["Ga", 0.1667, 0.3333, 0.4686], ["Ga", 0.3333, 0.6667, 0.4686], ["Ga", 0.3333, 0.1667, 0.4686], ["Ga", 0.5, 0.5, 0.4686], ["Ga", 0.6667, 0.8333, 0.4686], ["Ga", 0.5, 0.0, 0.4686], ["Ga", 0.6667, 0.3333, 0.4686], ["Ga", 0.8333, 0.6667, 0.4686], ["Ga", 0.8333, 0.1667, 0.4686], ["N", 0.1667, 0.6667, 0.4555], ["N", 0.3333, 1.0, 0.4555], ["N", 0.1667, 0.1667, 0.4555], ["N", 0.3333, 0.5, 0.4555], ["N", 0.5, 0.8333, 0.4555], ["N", 0.5, 0.3333, 0.4555], ["N", 0.6667, 0.6667, 0.4555], ["N", 0.8333, 1.0, 0.4555], ["N", 0.6667, 0.1667, 0.4555], ["N", 0.8333, 0.5, 0.4555], ["N", 0.0, 0.8333, 0.4555], ["N", 1.0, 0.3333, 0.4555], ["Ga", 0.1667, 0.6667, 0.4154], ["Ga", 0.3333, 1.0, 0.4154], ["Ga", 0.1667, 0.1667, 0.4154], ["Ga", 0.3333, 0.5, 0.4154], ["Ga", 0.5, 0.8333, 0.4154], ["Ga", 0.5, 0.3333, 0.4154], ["Ga", 0.6667, 0.6667, 0.4154], ["Ga", 0.8333, 1.0, 0.4154], ["Ga", 0.6667, 0.1667, 0.4154], ["Ga", 0.8333, 0.5, 0.4154], ["Ga", 0.0, 0.8333, 0.4154], ["Ga", 1.0, 0.3333, 0.4154], ["N", 0.0, 0.5, 0.4023], ["N", 0.1667, 0.8333, 0.4023], ["N", 0.0, 0.0, 0.4023], ["N", 0.1667, 0.3333, 0.4023], ["N", 0.3333, 0.6667, 0.4023], ["N", 0.3333, 0.1667, 0.4023], ["N", 0.5, 0.5, 0.4023], ["N", 0.6667, 0.8333, 0.4023], ["N", 0.5, 0.0, 0.4023], ["N", 0.6667, 0.3333, 0.4023], ["N", 0.8333, 0.6667, 0.4023], ["N", 0.8333, 0.1667, 0.4023], ["Ga", 0.0, 0.5, 0.3621], ["Ga", 0.1667, 0.8333, 0.3621], ["Ga", 0.0, 0.0, 0.3621], ["Ga", 0.1667, 0.3333, 0.3621], ["Ga", 0.3333, 0.6667, 0.3621], ["Ga", 0.3333, 0.1667, 0.3621], ["Ga", 0.5, 0.5, 0.3621], ["Ga", 0.6667, 0.8333, 0.3621], ["Ga", 0.5, 0.0, 0.3621], ["Ga", 0.6667, 0.3333, 0.3621], ["Ga", 0.8333, 0.6667, 0.3621], ["Ga", 0.8333, 0.1667, 0.3621], ["N", 0.1667, 0.6667, 0.349], ["N", 0.3333, 1.0, 0.349], ["N", 0.1667, 0.1667, 0.349], ["N", 0.3333, 0.5, 0.349], ["N", 0.5, 0.8333, 0.349], ["N", 0.5, 0.3333, 0.349], ["N", 0.6667, 0.6667, 0.349], ["N", 0.8333, 1.0, 0.349], ["N", 0.6667, 0.1667, 0.349], ["N", 0.8333, 0.5, 0.349], ["N", 0.0, 0.8333, 0.349], ["N", 1.0, 0.3333, 0.349], ["H", 0.3333, 1.0, 0.3281], ["H", 0.1667, 0.1667, 0.3281], ["H", 0.3333, 0.5, 0.3281], ["H", 0.5, 0.8333, 0.3281], ["H", 0.6667, 0.6667, 0.3281], ["H", 0.6667, 0.1667, 0.3281], ["H", 0.8333, 0.5, 0.3281], ["H", 0.0, 0.8333, 0.3281], ["H", 1.0, 0.3333, 0.3281], ["Ga", 0.0026, 0.5024, 0.9988], ["Ga", 0.1646, 0.8321, 0.0005], ["Ga", 0.0015, 0.9958, 0.9993], ["Ga", 0.1669, 0.3385, 0.0008], ["Ga", 0.3435, 0.6694, 0.0002], ["Ga", 0.3349, 0.1721, 0.9986], ["Ga", 0.4991, 0.5006, 0.003], ["Ga", 0.6538, 0.8241, 0.9985], ["Ga", 0.495, 0.0046, 1.0], ["Ga", 0.6683, 0.3378, 0.0025], ["Ga", 0.8356, 0.6669, 0.0008], ["Ga", 0.8237, 0.1647, 0.9966], ["N", 0.1729, 0.6658, 0.0126], ["N", 0.3313, 0.0039, 0.0125], ["N", 0.1658, 0.1688, 0.0118], ["N", 0.3338, 0.5017, 0.0148], ["N", 0.5018, 0.8436, 0.0134], ["N", 0.4991, 0.3346, 0.015], ["N", 0.6666, 0.6694, 0.0132], ["N", 0.8277, 0.997, 0.0093], ["N", 0.6634, 0.1659, 0.0127], ["N", 0.8377, 0.5021, 0.0137], ["N", 0.001, 0.8313, 0.0149], ["N", 0.9923, 0.328, 0.0115], ["Ga", 0.1675, 0.6662, 0.0527], ["Ga", 0.333, 0.0009, 0.0529], ["Ga", 0.167, 0.1669, 0.0525], ["Ga", 0.3332, 0.5003, 0.0541], ["Ga", 0.5003, 0.8348, 0.0535], ["Ga", 0.4993, 0.3329, 0.054], ["Ga", 0.6674, 0.6676, 0.0534], ["Ga", 0.8325, 0.9999, 0.0517], ["Ga", 0.6665, 0.1661, 0.0531], ["Ga", 0.8347, 0.501, 0.0533], ["Ga", 0.0003, 0.8329, 0.0538], ["Ga", 0.9981, 0.3324, 0.0523], ["N", 0.0, 0.5, 0.0663], ["N", 0.1667, 0.8333, 0.0663], ["N", 0.0, 0.0, 0.0663], ["N", 0.1667, 0.3333, 0.0663], ["N", 0.3333, 0.6667, 0.0663], ["N", 0.3333, 0.1667, 0.0663], ["N", 0.5, 0.5, 0.0663], ["N", 0.6667, 0.8333, 0.0663], ["N", 0.5, 0.0, 0.0663], ["N", 0.6667, 0.3333, 0.0663], ["N", 0.8333, 0.6667, 0.0663], ["N", 0.8333, 0.1667, 0.0663], ["Ga", 0.0, 0.5, 0.1065], ["Ga", 0.1667, 0.8333, 0.1065], ["Ga", 0.0, 0.0, 0.1065], ["Ga", 0.1667, 0.3333, 0.1065], ["Ga", 0.3333, 0.6667, 0.1065], ["Ga", 0.3333, 0.1667, 0.1065], ["Ga", 0.5, 0.5, 0.1065], ["Ga", 0.6667, 0.8333, 0.1065], ["Ga", 0.5, 0.0, 0.1065], ["Ga", 0.6667, 0.3333, 0.1065], ["Ga", 0.8333, 0.6667, 0.1065], ["Ga", 0.8333, 0.1667, 0.1065], ["N", 0.1667, 0.6667, 0.1196], ["N", 0.3333, 1.0, 0.1196], ["N", 0.1667, 0.1667, 0.1196], ["N", 0.3333, 0.5, 0.1196], ["N", 0.5, 0.8333, 0.1196], ["N", 0.5, 0.3333, 0.1196], ["N", 0.6667, 0.6667, 0.1196], ["N", 0.8333, 1.0, 0.1196], ["N", 0.6667, 0.1667, 0.1196], ["N", 0.8333, 0.5, 0.1196], ["N", 0.0, 0.8333, 0.1196], ["N", 1.0, 0.3333, 0.1196], ["Ga", 0.1667, 0.6667, 0.1597], ["Ga", 0.3333, 1.0, 0.1597], ["Ga", 0.1667, 0.1667, 0.1597], ["Ga", 0.3333, 0.5, 0.1597], ["Ga", 0.5, 0.8333, 0.1597], ["Ga", 0.5, 0.3333, 0.1597], ["Ga", 0.6667, 0.6667, 0.1597], ["Ga", 0.8333, 1.0, 0.1597], ["Ga", 0.6667, 0.1667, 0.1597], ["Ga", 0.8333, 0.5, 0.1597], ["Ga", 0.0, 0.8333, 0.1597], ["Ga", 1.0, 0.3333, 0.1597], ["N", 0.0, 0.5, 0.1728], ["N", 0.1667, 0.8333, 0.1728], ["N", 0.0, 0.0, 0.1728], ["N", 0.1667, 0.3333, 0.1728], ["N", 0.3333, 0.6667, 0.1728], ["N", 0.3333, 0.1667, 0.1728], ["N", 0.5, 0.5, 0.1728], ["N", 0.6667, 0.8333, 0.1728], ["N", 0.5, 0.0, 0.1728], ["N", 0.6667, 0.3333, 0.1728], ["N", 0.8333, 0.6667, 0.1728], ["N", 0.8333, 0.1667, 0.1728], ["Ga", 0.0, 0.5, 0.2129], ["Ga", 0.1667, 0.8333, 0.2129], ["Ga", 0.0, 0.0, 0.2129], ["Ga", 0.1667, 0.3333, 0.2129], ["Ga", 0.3333, 0.6667, 0.2129], ["Ga", 0.3333, 0.1667, 0.2129], ["Ga", 0.5, 0.5, 0.2129], ["Ga", 0.6667, 0.8333, 0.2129], ["Ga", 0.5, 0.0, 0.2129], ["Ga", 0.6667, 0.3333, 0.2129], ["Ga", 0.8333, 0.6667, 0.2129], ["Ga", 0.8333, 0.1667, 0.2129], ["N", 0.1667, 0.6667, 0.226], ["N", 0.3333, 1.0, 0.226], ["N", 0.1667, 0.1667, 0.226], ["N", 0.3333, 0.5, 0.226], ["N", 0.5, 0.8333, 0.226], ["N", 0.5, 0.3333, 0.226], ["N", 0.6667, 0.6667, 0.226], ["N", 0.8333, 1.0, 0.226], ["N", 0.6667, 0.1667, 0.226], ["N", 0.8333, 0.5, 0.226], ["N", 0.0, 0.8333, 0.226], ["N", 1.0, 0.3333, 0.226], ["H", 0.3333, 1.0, 0.247], ["H", 0.1667, 0.1667, 0.247], ["H", 0.3333, 0.5, 0.247], ["H", 0.5, 0.8333, 0.247], ["H", 0.6667, 0.6667, 0.247], ["H", 0.6667, 0.1667, 0.247], ["H", 0.8333, 0.5, 0.247], ["H", 0.0, 0.8333, 0.247], ["H", 1.0, 0.3333, 0.247], ["O", 0.6054, 0.6384, 0.7015], ["O", 0.2128, 0.456, 0.7566], ["O", 0.6096, 0.3871, 0.6602], ["O", 0.7753, 0.8566, 0.9438], ["Si", 0.6256, 0.1053, 0.9374], ["O", 0.331, 0.6231, 0.7074], ["O", 0.8914, 0.4773, 0.8294], ["O", 0.9318, 0.9457, 0.6715], ["O", 0.6898, 0.8061, 0.6086], ["O", 0.4431, 0.5652, 0.8981], ["O", 0.7599, 0.1439, 0.9581], ["Sn", 0.1051, 0.1209, 0.6902], ["Sn", 0.4712, 0.8839, 0.7623], ["O", 0.4661, 0.7034, 0.9688], ["Sn", 0.8497, 0.5556, 0.761], ["O", 0.0906, 0.0111, 0.7278], ["Si", 0.5197, 0.3494, 0.9536], ["Sn", 0.1585, 0.8782, 0.7355], ["O", 0.822, 0.2969, 0.6562], ["Si", 0.6055, 0.3337, 0.8981], ["O", 0.7113, 0.6077, 0.7698], ["Si", 0.67, 0.669, 0.6234], ["O", 0.0227, 0.7774, 0.7683], ["O", 0.1484, 0.2546, 0.8816], ["Si", 0.9045, 0.8214, 0.9481], ["O", 0.7157, 0.701, 0.6544], ["O", 0.9558, 0.1426, 0.7121], ["O", 0.3639, 0.3912, 0.6611], ["O", 0.0189, 0.608, 0.9129], ["O", 0.9206, 0.5819, 0.6693], ["O", 0.3176, 0.8055, 0.6705], ["O", 0.6942, 0.005, 0.759], ["O", 0.3422, 0.2067, 0.6142], ["O", 0.4344, 0.4641, 0.7956], ["O", 0.0235, 0.953, 0.9648], ["O", 0.0066, 0.5038, 0.962], ["O", 0.5077, 0.5418, 0.6136], ["Sn", 0.4041, 0.5601, 0.9384], ["Sn", 0.9008, 0.0211, 0.747], ["O", 0.6229, 0.2138, 0.9156], ["O", 0.4555, 0.2616, 0.8817], ["Sn", 0.0609, 0.3498, 0.7269], ["O", 0.9423, 0.224, 0.7591], ["O", 0.9823, 0.442, 0.7069], ["Si", 0.4874, 0.4069, 0.8205], ["O", 0.6987, 0.3299, 0.7683], ["O", 0.7364, 0.4414, 0.8805], ["O", 0.8284, 0.5513, 0.7214], ["Sn", 0.8142, 0.5799, 0.8478], ["Sn", 0.8255, 0.0307, 0.9244], ["O", 0.3377, 0.6887, 0.6131], ["O", 0.2844, 0.3445, 0.9253], ["O", 0.5637, 0.4075, 0.9227], ["O", 0.9868, 0.4977, 0.7684], ["O", 0.1982, 0.4024, 0.9649], ["Sn", 0.3302, 0.5235, 0.6348], ["Sn", 0.1647, 0.1519, 0.818], ["Si", 0.4105, 0.7494, 0.6851], ["Si", 0.1303, 0.3114, 0.9363], ["Si", 0.5307, 0.229, 0.7795], ["Sn", 0.7902, 0.4598, 0.6403], ["O", 0.9643, 0.4848, 0.6148], ["O", 0.0072, 0.1579, 0.9421], ["O", 0.4102, 0.2205, 0.7606], ["Si", 0.9802, 0.8471, 0.7955], ["O", 0.1679, 0.4857, 0.6589], ["O", 0.3758, 0.2083, 0.9619], ["O", 0.9616, 0.815, 0.918], ["Si", 0.956, 0.5741, 0.7008], ["O", 0.1723, 0.3779, 0.6106], ["O", 0.6106, 0.5196, 0.8397], ["O", 0.8571, 0.1801, 0.6118], ["O", 0.9737, 0.7247, 0.8695], ["Si", 0.9976, 0.1912, 0.867], ["Sn", 0.0093, 0.3497, 0.637], ["Sn", 0.6265, 0.671, 0.7421], ["O", 0.3543, 0.9286, 0.738], ["O", 0.6489, 0.3376, 0.9658], ["Sn", 0.3516, 0.3637, 0.8843], ["O", 0.0028, 0.1161, 0.8388], ["Sn", 0.356, 0.8733, 0.6329], ["O", 0.4838, 0.0791, 0.6505], ["O", 0.2118, 0.8639, 0.9018], ["O", 0.5373, 0.9743, 0.6093], ["O", 0.6712, 0.2966, 0.6124], ["Sn", 0.7129, 0.8306, 0.6822], ["O", 0.1268, 0.9614, 0.8108], ["O", 0.4778, 0.0085, 0.9561], ["O", 0.7707, 0.6052, 0.6118], ["O", 0.6293, 0.986, 0.9185], ["O", 0.4644, 0.4665, 0.7348], ["O", 0.5022, 0.7243, 0.7603], ["O", 0.8804, 0.0722, 0.8865], ["O", 0.0919, 0.7195, 0.7113], ["Sn", 0.3999, 0.4918, 0.6965], ["O", 0.5021, 0.4833, 0.9649], ["Sn", 0.3315, 0.3532, 0.7628], ["O", 0.5238, 0.2885, 0.8097], ["Si", 0.9162, 0.0291, 0.6434], ["O", 0.837, 0.675, 0.964], ["O", 0.3034, 0.7629, 0.7869], ["Sn", 0.1744, 0.5647, 0.7846], ["O", 0.1997, 0.8639, 0.6136], ["O", 0.4598, 0.6736, 0.6616], ["O", 0.786, 0.8514, 0.7247], ["O", 0.8342, 0.2279, 0.8139], ["O", 0.1627, 0.2072, 0.7806], ["Si", 0.9475, 0.3688, 0.8299], ["Sn", 0.6773, 0.1302, 0.6346], ["O", 0.2693, 0.1151, 0.6775], ["Sn", 0.7646, 0.1895, 0.7771], ["O", 0.2597, 0.651, 0.9333], ["Si", 0.081, 0.5391, 0.9331], ["O", 0.7535, 0.994, 0.6514], ["O", 0.5389, 0.0843, 0.7832], ["O", 0.1732, 0.8162, 0.9639], ["O", 0.0739, 0.4011, 0.9196], ["O", 0.1071, 0.4449, 0.817], ["O", 0.9613, 0.3135, 0.8601], ["O", 0.5638, 0.8715, 0.6962], ["O", 0.2158, 0.3176, 0.7117], ["O", 0.0303, 0.1873, 0.6551], ["Si", 0.0388, 0.7518, 0.8995], ["O", 0.3367, 0.3139, 0.8391], ["Sn", 0.4221, 0.2335, 0.6507], ["Sn", 0.3035, 0.8558, 0.9355], ["O", 0.9705, 0.9953, 0.6158], ["O", 0.8836, 0.717, 0.8151], ["O", 0.9088, 0.9323, 0.7819]]}, "definitions": "The barrier for holes is the channel's valence edge less the insulator's, and that for electrons is the insulator's conduction edge less the channel's. By our own rule, the glass's valence edge passes over one filled level for every 20 anions, which in oxides usually puts it 0.2 to 0.7 eV under the highest, and with nitrogen can put it further. Its conduction edge passes over up to as many empty levels that are spread over fewer than ten atoms.", "run_times": ["r²SCAN and HSE06 on the channel's crystal (4 atoms): 11 s on 16 vCPUs (Intel Xeon).", "melt, quench and vibrations of the glass with PET-MAD, 6 runs (111 atoms): 2,092 to 2,720 s each on 4 vCPUs (AMD EPYC).", "r²SCAN relaxation of the glass in the DFT code, 6 runs (111 atoms): 182 to 500 s each on 16 vCPUs (AMD EPYC, Intel Xeon).", "levels of the glass in the DFT code, once with HSE06 and twice with dielectric-dependent PBE0, 6 runs (111 atoms): 338 to 710 s each on 16 vCPUs (AMD EPYC, Intel Xeon).", "melt and quench of the insulator on the channel with PET-MAD, 10 runs (297 atoms): 666 to 2,923 s each on 16 vCPUs (AMD EPYC, Intel Xeon).", "r²SCAN relaxation of the stack in the DFT code, 10 runs (387 atoms): 395 to 970 s each on 16 vCPUs (AMD EPYC, Intel Xeon)."]}